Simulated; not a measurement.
{"formula": "Ti3NbN4", "space_group": "Pm-3m", "property": "surface energy and work function", "of": {"face": "(2 1 0)", "terminations": ["NbN (out of TiNbN2), with Ti2N2 at 0.96 Å beneath it as cut", "TiN (out of TiNbN2), with Ti2N2 at 0.96 Å beneath it as cut"]}, "method": {"name": "r²SCAN on a slab", "program": "dft", "known_error": "In our r²SCAN tests, work functions were 0.2 eV too low on average and up to 0.7 (37 faces of 16 crystals), and five elements' mean surface energies within 21% of measurement; compounds' are untested."}, "notes": ["The surface stress is rough: in our test on one face of a metal, it went from 0.8 to 1.9 N/m with the mesh and the thickness.", "The cut shares one plane's atoms unevenly between the two sides, and a face that ends in a whole plane can have very different values.", "The cut breaks 24.4 Ti–Nb (3.03 Å), 24.4 Ti–Ti (3.03 Å), 21.9 Ti–N (2.14 Å) and 7.3 Nb–N (2.14 Å) bonds per nm², for the two new faces together.", "The slab's two sides differ, so its energy and stress are their means, and any pair of numbers is in the order of the terminations.", "The slab is bare and stoichiometric. A learned potential (PET-OMat) chose its cut and starting positions, from which r²SCAN relaxed it, with its middle held. A reconstruction may have been missed, and no other thickness was tried."], "values": {"mean_surface_energy_J_per_m2": 2.24, "work_function_eV": [2.98, 2.89], "mean_tensile_surface_stress_averaged_over_directions_N_per_m": 2.2, "outer_atoms_move_out_from_slab_middle_A": [{"Nb": -0.19, "N": 0.0}, {"Ti": -0.2, "N": 0.01}]}, "structure": {"cell": {"a": 4.285}, "sites": [["Ti", "3c", 0, 0.5, 0.5], ["Nb", "1a", 0, 0, 0], ["N", "1b", 0.5, 0.5, 0.5], ["N", "3d", 0.5, 0, 0]], "relaxed_in": "r²SCAN", "starting_structure": "an ordered model of a disordered alloy, made by putting other elements into a structure from the Materials Project or the Crystallography Open Database and relaxing it with the learned potential PET-OMat", "slab": {"atoms": 48, "thickness_A": 11.5, "surface_cell": {"a": 4.29, "b": 9.58, "gamma": 90.0}}}, "ground_state": {"method": "r²SCAN", "program": "dft", "energy_above_hull_meV_per_atom": 61, "magnetic_order": "none"}, "notes_on_the_results": {"notes": ["Another cut of this face gives 2.18 J/m², as the mean of its two sides."]}, "run_times": {"this_property": ["The learned potential PET-OMat, first guess at the structure, which DFT may not use (8 atoms): 8 s on 4 vCPUs (Intel Xeon).", "The learned potential PET-OMat, screening and relaxations of candidate slabs, 3 runs (at most 112 atoms): from 21 s (1 face) to 40 s (7 faces) on 16 vCPUs, summing to 90 s.", "r²SCAN relaxation in a fixed cell, 4 runs (cell with vacuum): from 11 s (24 atoms, 81 k-points, 5 steps) to 76 s (48 atoms, 36 k-points, 6 steps) on 16 vCPUs (AMD EPYC), summing to 3.7 min.", "r²SCAN single point, 4 runs (cell with vacuum): from 10 s (24 atoms, 169 k-points) to 68 s (48 atoms, 78 k-points) on 16 vCPUs (AMD EPYC), summing to 3.1 min.", "r²SCAN single point, 3 runs (8 atoms): from 13 s (2,704 k-points) to 38 s (2,652 k-points) on 4 vCPUs, summing to 71 s.", "Together these used 2.3 vCPU-hours.", "These runs were for 4 cuts of its faces together."]}}